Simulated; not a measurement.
{"step": "MoOI2* → MoI2* + O*", "face": "Mo₅Si₃(110)", "about": "Part of a network of reactions for the thermal atomic layer deposition of Mo5Si3 on itself. The slab was cut from the crystal at rev-vdW-DF2's lattice (a = 9.661, c = 4.905 Å), and is 6.8 Å thick, with its lowest 39% of atoms held and Si outermost. In rev-vdW-DF2 it had the lowest surface energy of 18 endings of 3 low-index faces that aren't polar, each in its smallest cell, at chemical potentials midway between those of the film's equilibria with its two neighbouring solids. In rev-vdW-DF2's tests of this slab with Cl, CO and an adatom, a finer k-mesh than the energies' moved an energy of adsorption by up to 0.01 eV (0.7%), a wider cell (where the site was the same) by 0.010 eV (0.5%), and more held layers by 0.11 eV (5.8%), where the percentages are of those energies' mean size.", "method": "Plane-wave PAW DFT in our DFT code. rev-vdW-DF2 made the structures and vibrations, from starts that learned potentials proposed, and r²SCAN+rVV10, optB88-vdW and RPBE are single points on those structures. optB88-vdW is close kin to rev-vdW-DF2, so their agreement shows little, and RPBE has no dispersion, so it binds large fragments too weakly. A star marks what is adsorbed. Each fragment is alone in its cell on a clean face, where a film that grows is crowded and rough. Energies are electronic, with no zero-point energy unless they say so. The slab is Mo30Si24, with its lowest 21 atoms held, in a cell of 1.01 nm² by 22.5 Å, with a dipole correction. Its k-mesh is 2×2 shifted for structures and 3×3 for energies, which are extrapolated from a Gaussian smearing of 0.2 eV. Each energy had a search for lower electronic states. rev-vdW-DF2's also tested for a magnet, and the other methods have spin only where it found one. Wavenumbers are with the slab held still, so by the reduced mass the stretch of a bond to one of its atoms is too low, by up to about half where that atom is much the lighter. Reactants and products are each at their lowest found, and apart, from runs that aren't among those timed here. Atoms count as bonded within 1.22 times the sum of their covalent radii plus 0.1 Å, and hollows of different stacking aren't told apart.", "search": "The learned potential PET-MAD began 18 scans and 40 guesses with the bonds half made, and refined the lowest, which it also tried at 24 other places. Another learned potential climbed from 32 copies of the lowest tops. DFT tried 3 of the lowest paths, and a lower one may exist. Moves between sites and conformers are taken to be faster than the step. One calculator jumped between all these structures, which is the likely cause of any warning on its trajectory's energy.", "known_errors": ["Against 15 barriers of small molecules on Ru, Rh, Ir and NiAl, derived from measurements (three are those of functionals that match molecular beams, one of them RPBE), the mean absolute error was 0.41 eV (46% of the mean size) in rev-vdW-DF2, 0.50 (55%) in r²SCAN+rVV10, 0.35 (39%) in optB88-vdW and 0.16 (18%) in RPBE. On average rev-vdW-DF2 put the 7 from the gas 0.56 eV (77%) too low, the 5 splittings on the surface 0.29 eV (31%) too low and the 3 recombinations 0.28 eV (22%) too high. In rev-vdW-DF2, 29 differences between them of over 0.2 eV (0.87 on average) were 58% off, and 86% had the right sign. So rev-vdW-DF2 missed our pass mark (0.2 eV and 25%, with differences under 50% off and 85% right in sign). RPBE met it. Trends between faces are barely tested. No measured case had a halogen, a precursor or a large ligand, or was on Mo or a silicide.", "In all 26 whole reactions that were checked against tabulated enthalpies (of metal halides, carbonyls and RuO₄), all four methods put the way from the gaseous precursor to the film too far uphill, by a mean 1.6 to 1.9 eV a molecule (47% to 57% of the mean size). Their spread doesn't show this error, and how it's shared among the steps is unknown.", "A random 162 steps were searched again on PET-MAD alone, about three times as hard and from another seed. In rev-vdW-DF2 its top was over 0.1 eV lower (about 14% of a typical barrier) in 24, and that much higher in 11. Only 10 of the lower ones were converged saddles that lead to the products, and those were at most 0.5 eV lower.", "As a test of the program alone, VASP made r²SCAN+rVV10 single points on the same structures for 1099 steps of smaller fragments without spin. Its barriers differed from our DFT code's by a mean 0.004 eV (0.6% of their mean size), and by at most 0.03."], "outcome": "The top is a saddle that was converged on DFT's forces, with a negative curvature along its mode. DFT relaxations from its two sides gave the structures before and after it. Those could stop at 0.05 eV/Å, so either may be a shelf and no true minimum.", "top_above_the_reactants_eV": {"rev-vdW-DF2": 0.36, "r²SCAN+rVV10": 0.42, "optB88-vdW": 0.27, "RPBE": 0.08, "range": "0.34 eV, 120% of their mean size (0.15 eV without RPBE)"}, "reaction_energy_eV": {"rev-vdW-DF2": -0.8, "r²SCAN+rVV10": -0.88, "optB88-vdW": -0.81, "RPBE": -0.75, "range": "0.13 eV, 16% of their mean size (0.08 eV without RPBE)", "signs": "agree"}, "rates": {"about": "By transition-state theory, at kT/h over the highest in free energy of the top and the two sides, with no tunnelling, diffusion or count of equivalent paths. Where two fragments meet, a constant is per site, and is to be multiplied by both coverages. The adsorbate's atoms vibrate harmonically on a rigid slab, with imaginary modes and those under 50 cm⁻¹ raised to that, which understates the entropy of what is loosely bound.", "°C": [200, 300, 400], "forward": {"rev-vdW-DF2_zero_point_change_to_the_top_eV": -0.02, "rev-vdW-DF2_prefactor_over_the_top_at_300_°C_per_s": "7.6e+12", "log10_rate_constant_per_s": {"rev-vdW-DF2": [9.3, 9.9, 10.4], "r²SCAN+rVV10": [8.6, 9.4, 9.9], "optB88-vdW": [10.2, 10.7, 11.1], "RPBE": [12.3, 12.4, 12.5], "range": [3.7, 3.0, 2.6], "range_without_RPBE": [1.6, 1.3, 1.2]}}, "backward": {"rev-vdW-DF2_zero_point_change_to_the_top_eV": -0.02, "rev-vdW-DF2_prefactor_over_the_top_at_300_°C_per_s": "9.3e+12", "log10_rate_constant_per_s": {"rev-vdW-DF2": [0.8, 3.0, 4.5], "r²SCAN+rVV10": [-0.7, 1.7, 3.4], "optB88-vdW": [1.7, 3.7, 5.1], "RPBE": [4.4, 5.9, 7.0], "range": [5.1, 4.2, 3.6], "range_without_RPBE": [2.4, 2.0, 1.7]}}}, "in_rev-vdW-DF2": {"apart": {"MoOI2*": "Mo to 3 Mo and 3 Si; I to 2 Mo (×2); O to 1 Si", "MoI2*": "Mo to 3 Mo and 3 Si; I to 2 Mo (×2)", "O*": "O to 2 Mo and 1 Si"}, "along_the_path": {"before": {"eV_against_the_top_on_the_structures_mesh": -0.07, "parting_Mo1–O4_Å": 2.27, "bonded": "Mo to 3 Mo and 3 Si; I to 2 Mo; O to 2 Mo"}, "top": {"eV_against_the_top_on_the_structures_mesh": 0.0, "parting_Mo1–O4_Å": 2.88, "bonded": "Mo to 3 Mo and 3 Si; I to 2 Mo; O to 2 Mo"}, "after": {"eV_against_the_top_on_the_structures_mesh": -0.55, "parting_Mo1–O4_Å": 3.95, "bonded": "Mo to 3 Mo and 3 Si; I to 2 Mo; O to 2 Mo and 1 Si"}}, "at_the_top": {"bonds_to_the_slab_Å": {"Mo1–Si(s)": [2.43, 2.43, 2.44], "Mo1–Mo(s)": [2.9, 2.99, 3.06], "I2–Mo(s)": [2.79, 2.87], "O4–Mo(s)": [1.92, 1.98]}, "own_bonds_Å": {"Mo1–I2": 2.93, "Mo1–I3": 2.66}, "bader_charge_e": -1.15, "bader_charges_e": {"Mo1": 0.47, "I2": -0.28, "I3": -0.38, "O4": -0.96}, "work_function_eV": {"clean": 4.92, "with_it": 5.26}, "d_band_centre_of_the_bonded_atoms_when_clean_eV": -0.34, "largest_move_of_a_slab_atom_Å": 0.22, "wavenumbers_cm-1": "26 33 64 81 91 105 124 154 210 245 357 566", "structure_Å": "Mo1 0.00 0.00 0.82; I2 0.73 -2.73 1.57; I3 -0.48 0.69 3.35; O4 -2.83 0.45 0.54; Mo(s) 0.66 0.64 -2.03; Si(s) -0.95 -1.25 -1.05; Mo(s) 1.71 -1.88 -0.89; Mo(s) -1.86 1.47 -0.85; Si(s) 2.24 0.59 0.11; Si(s) 0.48 2.27 0.09; Mo(s) -0.14 -3.87 -0.91; Mo(s) -3.75 -0.47 -0.87"}}, "doubts": ["Some of these results are doubtful; see the notes after them."], "notes_on_the_results": {"doubts": ["On a rigid slab the saddle has no imaginary mode, so its lowest one is left out of the rates."]}, "run_times": ["a search for a fragment's poses with the learned potential PET-MAD (58 atoms): 511 s on 16 vCPUs (Intel Xeon).", "a search for a step's saddles with the learned potential PET-MAD (58 atoms): 368 s on 16 vCPUs (Intel Xeon).", "rev-vdW-DF2 search for a saddle and its ends in our DFT code, with the learned potential PET-MAD choosing the steps, 2 runs (58 atoms): 291 to 718 s each on 16 vCPUs (AMD EPYC, Intel Xeon).", "rev-vdW-DF2 relaxation of a slab in our DFT code (54 atoms): 20 s on 16 vCPUs (AMD EPYC).", "rev-vdW-DF2 single point on a slab in our DFT code, with a search for lower electronic states, 3 runs (54 to 58 atoms): 14 to 130 s each on 16 vCPUs (AMD EPYC, Intel Xeon).", "r²SCAN+rVV10 single point on a slab in our DFT code, with a search for lower electronic states, 2 runs (54 to 58 atoms): 98 to 105 s each on 16 vCPUs (AMD EPYC, Intel Xeon).", "optB88-vdW single point on a slab in our DFT code, with a search for lower electronic states, 2 runs (54 to 58 atoms): 19 to 39 s each on 16 vCPUs (AMD EPYC).", "RPBE single point on a slab in our DFT code, with a search for lower electronic states, 2 runs (54 to 58 atoms): 16 to 54 s each on 16 vCPUs (AMD EPYC, Intel Xeon).", "searches for saddles and their ends with a learned potential, and not DFT (58 atoms): 27 s on one shared H100.", "rev-vdW-DF2 force constants of an adsorbate by finite differences in our DFT code (58 atoms): 429 s on 16 vCPUs (Intel Xeon)."]}